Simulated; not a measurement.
{"series": "CH3CCHC* → CH2CCHC* + H*, on the clean faces of conductors", "what_changes": "the face", "about": "These values are gathered from the members' own records, and the series may have further members that aren't given here. A pair of members is compared in the methods that have both. The methods disagree on it if two put it in opposite orders, each by more than any stated margin, and it's otherwise too close to tell if one is within that margin. Signs are counted likewise. A percentage is null where the mean size is within the margin. Agreement between methods doesn't show that they're right.", "quantities": [{"quantity": "the reaction's energy, in eV", "methods_and_checks": ["Plane-wave PAW DFT. rev-vdW-DF2 made the structures and vibrations, from starts that learned potentials proposed, and r²SCAN+rVV10, optB88-vdW and RPBE are single points on those structures. optB88-vdW is close kin to rev-vdW-DF2, so their agreement shows little, and RPBE has no dispersion, so it binds large fragments too weakly. A star marks what is adsorbed. Each fragment is alone in its cell on a clean face, where a film that grows is crowded and rough. Energies are electronic, with no zero-point energy unless they say so. Against 9 binding energies of H, O and small molecules on Ru, Rh and Ir, derived from measurements, the mean absolute error was 0.33 eV (29% of the mean size) in rev-vdW-DF2, 0.49 (43%) in r²SCAN+rVV10, 0.33 (29%) in optB88-vdW and 0.29 (25%) in RPBE. In rev-vdW-DF2, all of them were too strong. RPBE's error is mostly that of NH₃ and two alkanes, which it binds too weakly or not at all. In rev-vdW-DF2, 7 differences between them of over 0.2 eV (0.61 on average) were 25% off, and 100% had the right sign. So rev-vdW-DF2 missed our pass mark (0.2 eV and 25%, with differences under 50% off and 85% right in sign). Trends between faces are barely tested. No measured case had a halogen, a precursor or a large ligand, or was on Mo or a compound."], "members": [{"member": "Co(0001)", "rev-vdW-DF2": -0.03, "r²SCAN+rVV10": 0.05, "optB88-vdW": 0.03, "RPBE": 0.14}, {"member": "CoSi(100)", "rev-vdW-DF2": 0.48, "r²SCAN+rVV10": 0.5, "optB88-vdW": 0.5, "RPBE": 0.6}, {"member": "CoSi₂(110)", "rev-vdW-DF2": 0.24, "r²SCAN+rVV10": 0.08, "optB88-vdW": 0.33, "RPBE": 0.37}, {"member": "HfSi(210)", "rev-vdW-DF2": 0.37, "r²SCAN+rVV10": 0.4, "optB88-vdW": 0.35, "RPBE": 0.41}, {"member": "Ir(100)", "rev-vdW-DF2": -0.16, "r²SCAN+rVV10": -0.27, "optB88-vdW": -0.03, "RPBE": 0.05}, {"member": "IrAl(110)", "rev-vdW-DF2": -0.18, "r²SCAN+rVV10": -0.18, "optB88-vdW": -0.12, "RPBE": 0.2}, {"member": "Ni(111)", "rev-vdW-DF2": -0.09, "r²SCAN+rVV10": -0.1, "optB88-vdW": -0.03, "RPBE": 0.1}, {"member": "NiSi(010)", "rev-vdW-DF2": 0.21, "r²SCAN+rVV10": 0.13, "optB88-vdW": 0.24, "RPBE": 0.37}, {"member": "NiSi(111)", "rev-vdW-DF2": 0.15, "r²SCAN+rVV10": 0.05, "optB88-vdW": 0.19, "RPBE": 0.41}, {"member": "Ni₂Al₃(10-11)", "rev-vdW-DF2": 0.18, "r²SCAN+rVV10": 0.19, "optB88-vdW": 0.17, "RPBE": 0.36}, {"member": "Rh(100)", "rev-vdW-DF2": -0.2, "r²SCAN+rVV10": -0.29, "optB88-vdW": -0.06, "RPBE": 0.06}, {"member": "Rh(111)", "rev-vdW-DF2": -0.23, "r²SCAN+rVV10": -0.29, "optB88-vdW": -0.14, "RPBE": -0.03}, {"member": "Ru(10-11)", "rev-vdW-DF2": -0.27, "r²SCAN+rVV10": -0.31, "optB88-vdW": -0.21, "RPBE": -0.15}, {"member": "Ru(10-15)", "rev-vdW-DF2": -0.13, "r²SCAN+rVV10": -0.23, "optB88-vdW": -0.08, "RPBE": 0.05}, {"member": "RuAl(110)", "rev-vdW-DF2": -0.2, "r²SCAN+rVV10": -0.25, "optB88-vdW": -0.11, "RPBE": -0.09}, {"member": "ScSi(010)", "rev-vdW-DF2": 0.42, "r²SCAN+rVV10": 0.5, "optB88-vdW": 0.41, "RPBE": 0.54}, {"member": "θ-CuAl₂(001)", "note": "CH3CCHC* moves an atom of the slab by 0.76 Å, so it doesn't simply lie on the face as that was cut. CH2CCHC* moves an atom of the slab by 0.8 Å, so it doesn't simply lie on the face as that was cut.", "rev-vdW-DF2": 0.55, "r²SCAN+rVV10": 0.48, "optB88-vdW": 0.57, "RPBE": 0.83}, {"member": "θ-CuAl₂(101)", "rev-vdW-DF2": 0.7, "r²SCAN+rVV10": 0.53, "optB88-vdW": 0.72, "RPBE": 0.85}], "agreement": {"margin": 0.05, "all methods but RPBE": {"on_each_member's_sign": {"agree": 14, "disagree": 0, "too_close_to_tell": 4}, "on_each_pair's_order": {"agree": 117, "disagree": 4, "too_close_to_tell": 32}}, "all methods": {"on_each_member's_sign": {"agree": 10, "disagree": 3, "too_close_to_tell": 5}, "on_each_pair's_order": {"agree": 111, "disagree": 6, "too_close_to_tell": 36}}, "r²SCAN+rVV10 against rev-vdW-DF2": {"on_each_member's_sign": {"agree": 16, "disagree": 0, "too_close_to_tell": 2}, "on_each_pair's_order": {"agree": 122, "disagree": 1, "too_close_to_tell": 30}, "mean_difference": -0.0456, "mean_absolute_difference_as_percent_of_the_mean_size": 26.3, "mean_absolute_difference_in_changes_between_members_as_percent_of_their_mean_size": 24.1}, "optB88-vdW against rev-vdW-DF2": {"on_each_member's_sign": {"agree": 15, "disagree": 0, "too_close_to_tell": 3}, "on_each_pair's_order": {"agree": 130, "disagree": 0, "too_close_to_tell": 23}, "mean_difference": 0.0511, "mean_absolute_difference_as_percent_of_the_mean_size": 20.9, "mean_absolute_difference_in_changes_between_members_as_percent_of_their_mean_size": 14.8}, "RPBE against rev-vdW-DF2": {"on_each_member's_sign": {"agree": 11, "disagree": 3, "too_close_to_tell": 4}, "on_each_pair's_order": {"agree": 122, "disagree": 2, "too_close_to_tell": 29}, "mean_difference": 0.181, "mean_absolute_difference_as_percent_of_the_mean_size": 68.1, "mean_absolute_difference_in_changes_between_members_as_percent_of_their_mean_size": 24.4}}}, {"quantity": "the barrier, as the rise from the reactants to the highest of them, the top and the products, in eV", "methods_and_checks": ["Plane-wave PAW DFT. rev-vdW-DF2 made the structures and vibrations, from starts that learned potentials proposed, and r²SCAN+rVV10, optB88-vdW and RPBE are single points on those structures. optB88-vdW is close kin to rev-vdW-DF2, so their agreement shows little, and RPBE has no dispersion, so it binds large fragments too weakly. A star marks what is adsorbed. Each fragment is alone in its cell on a clean face, where a film that grows is crowded and rough. Energies are electronic, with no zero-point energy unless they say so. Against 15 barriers of small molecules on Ru, Rh, Ir and NiAl, derived from measurements (three are those of functionals that match molecular beams, one of them RPBE), the mean absolute error was 0.41 eV (46% of the mean size) in rev-vdW-DF2, 0.50 (55%) in r²SCAN+rVV10, 0.35 (39%) in optB88-vdW and 0.16 (18%) in RPBE. On average rev-vdW-DF2 put the 7 from the gas 0.56 eV (77%) too low, the 5 splittings on the surface 0.29 eV (31%) too low and the 3 recombinations 0.28 eV (22%) too high. In rev-vdW-DF2, 29 differences between them of over 0.2 eV (0.87 on average) were 58% off, and 86% had the right sign. So rev-vdW-DF2 missed our pass mark (0.2 eV and 25%, with differences under 50% off and 85% right in sign). RPBE met it. Trends between faces are barely tested. No measured case had a halogen, a precursor or a large ligand, or was on Mo or a silicide."], "members": [{"member": "Co(0001)", "rev-vdW-DF2": 0.43, "r²SCAN+rVV10": 0.57, "optB88-vdW": 0.52, "RPBE": 0.6}, {"member": "CoSi(100)", "rev-vdW-DF2": 0.79, "r²SCAN+rVV10": 0.79, "optB88-vdW": 0.83, "RPBE": 0.93}, {"member": "CoSi₂(110)", "rev-vdW-DF2": 0.51, "r²SCAN+rVV10": 0.39, "optB88-vdW": 0.63, "RPBE": 0.64}, {"member": "HfSi(210)", "rev-vdW-DF2": 0.91, "r²SCAN+rVV10": 0.99, "optB88-vdW": 0.94, "RPBE": 0.98}, {"member": "Ir(100)", "rev-vdW-DF2": 0.72, "r²SCAN+rVV10": 0.7, "optB88-vdW": 0.83, "RPBE": 0.86}, {"member": "IrAl(110)", "rev-vdW-DF2": 0.64, "r²SCAN+rVV10": 0.62, "optB88-vdW": 0.73, "RPBE": 0.99}, {"member": "Ni(111)", "rev-vdW-DF2": 0.43, "r²SCAN+rVV10": 0.42, "optB88-vdW": 0.53, "RPBE": 0.61}, {"member": "NiSi(010)", "rev-vdW-DF2": 0.98, "r²SCAN+rVV10": 1.01, "optB88-vdW": 1.04, "RPBE": 1.15}, {"member": "NiSi(111)", "rev-vdW-DF2": 1.29, "r²SCAN+rVV10": 1.27, "optB88-vdW": 1.42, "RPBE": 1.58}, {"member": "Ni₂Al₃(10-11)", "rev-vdW-DF2": 1.05, "r²SCAN+rVV10": 1.15, "optB88-vdW": 1.06, "RPBE": 1.27}, {"member": "Rh(100)", "rev-vdW-DF2": 0.6, "r²SCAN+rVV10": 0.6, "optB88-vdW": 0.71, "RPBE": 0.76}, {"member": "Rh(111)", "rev-vdW-DF2": 0.42, "r²SCAN+rVV10": 0.4, "optB88-vdW": 0.53, "RPBE": 0.59}, {"member": "Ru(10-11)", "rev-vdW-DF2": 0.42, "r²SCAN+rVV10": 0.44, "optB88-vdW": 0.49, "RPBE": 0.51}, {"member": "Ru(10-15)", "rev-vdW-DF2": 0.46, "r²SCAN+rVV10": 0.4, "optB88-vdW": 0.55, "RPBE": 0.67}, {"member": "RuAl(110)", "rev-vdW-DF2": 0.34, "r²SCAN+rVV10": 0.3, "optB88-vdW": 0.43, "RPBE": 0.41}, {"member": "ScSi(010)", "rev-vdW-DF2": 1.16, "r²SCAN+rVV10": 1.26, "optB88-vdW": 1.15, "RPBE": 1.31}, {"member": "θ-CuAl₂(001)", "note": "CH3CCHC* moves an atom of the slab by 0.76 Å, so it doesn't simply lie on the face as that was cut. CH2CCHC* moves an atom of the slab by 0.8 Å, so it doesn't simply lie on the face as that was cut.", "rev-vdW-DF2": 1.01, "r²SCAN+rVV10": 1.08, "optB88-vdW": 1.02, "RPBE": 1.19}, {"member": "θ-CuAl₂(101)", "rev-vdW-DF2": 1.48, "r²SCAN+rVV10": 1.39, "optB88-vdW": 1.53, "RPBE": 1.63}], "agreement": {"margin": 0.05, "all methods but RPBE": {"on_each_member's_sign": {"agree": 18, "disagree": 0}, "on_each_pair's_order": {"agree": 129, "disagree": 1, "too_close_to_tell": 23}}, "all methods": {"on_each_member's_sign": {"agree": 18, "disagree": 0}, "on_each_pair's_order": {"agree": 123, "disagree": 4, "too_close_to_tell": 26}}, "r²SCAN+rVV10 against rev-vdW-DF2": {"on_each_member's_sign": {"agree": 18, "disagree": 0}, "on_each_pair's_order": {"agree": 131, "disagree": 1, "too_close_to_tell": 21}, "mean_difference": 0.00778, "mean_absolute_difference_as_percent_of_the_mean_size": 6.9, "mean_absolute_difference_in_changes_between_members_as_percent_of_their_mean_size": 20.0}, "optB88-vdW against rev-vdW-DF2": {"on_each_member's_sign": {"agree": 18, "disagree": 0}, "on_each_pair's_order": {"agree": 137, "disagree": 0, "too_close_to_tell": 16}, "mean_difference": 0.0722, "mean_absolute_difference_as_percent_of_the_mean_size": 9.7, "mean_absolute_difference_in_changes_between_members_as_percent_of_their_mean_size": 12.3}, "RPBE against rev-vdW-DF2": {"on_each_member's_sign": {"agree": 18, "disagree": 0}, "on_each_pair's_order": {"agree": 130, "disagree": 2, "too_close_to_tell": 21}, "mean_difference": 0.169, "mean_absolute_difference_as_percent_of_the_mean_size": 22.3, "mean_absolute_difference_in_changes_between_members_as_percent_of_their_mean_size": 18.9}}}]}